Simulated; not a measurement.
{"formula": "Ba2Zn(BO3)2", "space_group": "C2/m", "property": "refractive index and optical absorption", "method": {"name": "r²SCAN by independent particles, moved to HSE06's gap, without excitons, local fields, phonons or spin–orbit coupling", "program": "dft", "known_error": "In our tests on 54 crystals with direct gaps over 1.2 eV, it missed the refractive index measured below the gap by 3% on average, while Abbe numbers were about a quarter too high, and absorption near the edge was often only half the measured."}, "notes": ["The remaining notes are on the crystal's structure and ground state.", "The gap in r²SCAN is typically 20 to 30% too narrow, by our tests."], "caution": "The crystal's structure or ground state is in some doubt; see the notes after the results.", "values": {"refractive_index_at_long_wavelengths": 1.81, "electronic_permittivity": 3.26, "refractive_index_at_589_nm": 1.83, "refractive_index_at_589_nm_by_polarisation": {"nearly perpendicular to the ab plane": 1.77, "at 8° from a": 1.85, "along b": 1.85}, "birefringence_at_long_wavelengths": 0.075, "birefringence_at_589_nm": 0.079, "abbe_number": 59, "onset_of_direct_absorption_at_1_per_μm_eV": 6.34, "onset_above_band_gap_eV": 0.63, "onset_of_direct_absorption_at_10_per_μm_eV": 7.42, "direct_absorption_at_589_nm_per_μm": 0, "efficiency_of_an_ideal_solar_cell_0.5_μm_thick_by_direct_absorption_percent": 0.0}, "structure": {"cell": {"a": 9.507, "b": 5.258, "c": 6.246, "beta": 117.12}, "sites": [["Ba", "4i", 0.2132, 0, 0.6782], ["Zn", "2a", 0, 0, 0], ["B", "4i", 0.4292, 0, 0.2275], ["O", "4i", 0.2743, 0, 0.1883], ["O", "8j", 0.0084, 0.2721, 0.247]], "relaxed_in": "r²SCAN", "starting_structure": "a calculated one from the Alexandria database"}, "ground_state": {"method": "r²SCAN", "program": "dft", "energy_above_hull_meV_per_atom": 19, "magnetic_order": "none"}, "notes_on_the_results": {"notes": ["Every transition is moved up by 1.19 eV, which makes the least direct gap 5.70 eV, as in HSE06. That is also its band gap.", "The transition across r²SCAN's least direct gap, at Γ, is forbidden or nearly so: its Kane energy 2|p|²/m is under 0.01 eV. The first transition at that point whose mean Kane energy is 1 eV or more lies 0.59 eV higher.", "Direct absorption that is under 1 per μm, but can still matter in a thick piece, begins at the least direct gap of 5.70 eV.", "Some polarisation reaches 1 per μm at 6.23 eV, and at 7.13 eV all of them do, a spread of 0.90 eV. The first polarisation lies along b and the last at 17° from c, 90° apart.", "Up to 13 eV, the mean ε₂, smoothed by 0.1 eV, has a peak of 4.4 at 9.0 eV.", "The onsets share the error of HSE06's gap. In our tests on crystals other than halides to which it gave 4 to 6 eV, HSE06 missed 14 measured band gaps by 0.4 eV on average, nearly always too narrow, and 28 edges of absorption by as much, either way.", "The remaining notes are on the crystal's structure and ground state.", "The crystal lies 19 meV per atom above another structure of this formula, in space group Pca2_1."]}, "run_times": {"this_property": ["HSE06 single point with band energies (11 atoms, 36 k-points, bands at 3 k-points): 9 s on 16 vCPUs (AMD EPYC).", "r²SCAN single point with independent-particle optics (11 atoms, 120 k-points, 60-point k-mesh for the optics, 79 bands, k·p interpolation between the k-points): 28 s on 4 vCPUs (AMD EPYC).", "r²SCAN single point with independent-particle optics (11 atoms, 120 k-points, 1 k-point for the optics, 31 empty bands): 10 s on 4 vCPUs (AMD EPYC).", "Together these used 4.9 vCPU-minutes."]}}